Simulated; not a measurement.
{"formula": "CrV(P2O7)2", "space_group": "P1", "property": "refractive index and optical absorption", "method": {"name": "r²SCAN+U by independent particles, moved to HSE06's gap, without excitons, local fields, phonons or spin–orbit coupling", "program": "dft", "known_error": "We have no test on magnets, and in our tests on 54 other crystals with direct gaps over 1.2 eV, it missed the refractive index measured below the gap by 3% on average."}, "notes": ["HSE06 can hold up moments and open a false gap in a compound that is really a metal, as many with one d electron or a mixed valence are.", "The onsets share the error of HSE06's gap. In our tests on 44 magnetic insulators of 3d metals, HSE06 missed the measured gap, mostly an edge of absorption, by 0.7 eV on average, and was usually too wide.", "Coordinates of k are in the reciprocal axes of the conventional cell.", "The remaining notes are on the crystal's structure and ground state.", "In our tests on oxides, the gap in r²SCAN with a U missed measured ones by 0.5 eV on average, and was about as often too wide as too narrow.", "r²SCAN+U can choose the wrong magnetic order, or give one to a crystal that really has none."], "caution": "Some of these results are doubtful; see the notes after them.", "values": {"refractive_index_at_long_wavelengths": 1.99, "electronic_permittivity": 3.95, "refractive_index_at_589_nm": 2.42, "refractive_index_at_589_nm_by_polarisation": {"at 51° from c": 2.3, "at 33° from a": 2.37, "at 40° from c": 2.68}, "birefringence_at_long_wavelengths": 0.197, "birefringence_at_589_nm": 0.374, "abbe_number": null, "onset_of_direct_absorption_at_1_per_μm_eV": 1.75, "onset_above_band_gap_eV": 0.19, "onset_of_direct_absorption_at_10_per_μm_eV": 2.08, "direct_absorption_at_589_nm_per_μm": 15, "efficiency_of_an_ideal_solar_cell_0.5_μm_thick_by_direct_absorption_percent": 22.7}, "structure": {"cell": {"a": 4.787, "b": 6.928, "c": 7.894, "alpha": 89.52, "beta": 89.23, "gamma": 74.33}, "sites": [["Cr", "1a", -0.0024, 0.0011, -0.0006], ["V", "1a", 0.4315, 0.5405, 0.499], ["P", "1a", 0.4549, 0.1591, 0.7631], ["P", "1a", 0.6053, 0.7672, 0.1798], ["P", "1a", 0.8252, 0.7747, 0.6876], ["P", "1a", 0.9846, 0.3787, 0.2605], ["O", "1a", 0.0726, 0.7141, 0.5577], ["O", "1a", 0.08, 0.1901, 0.1628], ["O", "1a", 0.1806, 0.1029, 0.8035], ["O", "1a", 0.2467, 0.4441, 0.3223], ["O", "1a", 0.3647, 0.8072, 0.0554], ["O", "1a", 0.3858, 0.3471, 0.6462], ["O", "1a", 0.4916, 0.7397, 0.3621], ["O", "1a", 0.6252, 0.6359, 0.6727], ["O", "1a", 0.6338, 0.1822, 0.9122], ["O", "1a", 0.6457, -0.0062, 0.6335], ["O", "1a", 0.783, 0.3733, 0.4145], ["O", "1a", 0.7905, 0.9099, 0.1873], ["O", "1a", 0.8054, 0.5463, 0.1368], ["O", "1a", 0.9288, 0.7804, 0.8645]], "relaxed_in": "r²SCAN+U (U = 1 eV on Cr and 1 eV on V)", "starting_structure": "a calculated one from the Materials Project"}, "ground_state": {"method": "r²SCAN+U", "program": "dft", "energy_above_hull_meV_per_atom": 27, "magnetic_order": "ferromagnetic", "kind_of_order_is_decided_in_this_method": false}, "notes_on_the_results": {"notes": ["Every transition is moved up by 1.08 eV, which makes the least direct gap 1.73 eV, as in HSE06. The band gap in HSE06 is 1.55 eV, and without phonons nothing is absorbed between the two.", "The transition across r²SCAN+U's least direct gap, at the zone-boundary point k = (0.5, 0.5, 0.5), is weak: its Kane energy 2|p|²/m is 0.03 eV, as a mean over polarisations. No transition at that point up to 3.0 eV higher has a mean Kane energy of 1 eV.", "The polarisations' onsets lie close together: their spread, from where one reaches 1 per μm to where all do, is 0.08 eV.", "Up to 9 eV, the mean ε₂, smoothed, has peaks of 2.0 at 2.1 eV, 3.2 at 3.6 eV, 1.1 at 5.6 eV and 2.3 at 7.1 eV.", "Light of 589 nm lies above the direct gap, so the index there is the real part of a complex one, which we haven't tested and which can change fast with the wavelength. The mean index doesn't rise from 656 nm to 486, where it is 2.23 and 1.92, so it has no Abbe number.", "Sunlight (AM1.5G) offers 27.2 mA/cm² above the band gap of 1.55 eV, of which a film 500 nm thick on a mirror, with no reflection at its front, absorbs 19.8 by direct transitions. With only the radiative loss of a perfect absorber with that gap, a film's efficiency would be 22.7%. That is as uncertain as the absorption near the edge.", "The shift exceeds the gap that it corrects, so the strength of the absorption near the edge is uncertain. Where that absorption is strong, the index is uncertain too, even at long wavelengths. In a magnet one shift for all transitions is crude, and those within an ion's own shell, which colour many such crystals, are missing.", "The remaining notes are on the crystal's structure and ground state.", "The magnetic order is undecided, since the lowest states are too close to rank with confidence.", "The gap depends on the order: in r²SCAN+U and on the same k-points, another state, with opposed spins and no net moment, has a gap that is 0.06 eV wider."]}, "run_times": {"this_property": ["HSE06 single point with band energies (20 atoms, 32 k-points, bands at 6 k-points, spin-polarised): 81 s on 16 vCPUs (AMD EPYC).", "r²SCAN+U single point with independent-particle optics, 2 runs (20 atoms, 192 k-points, spin-polarised): 1.8 min (1 k-point for the optics, 36 empty bands) and 44 min (67 empty bands) on 16 vCPUs (AMD EPYC).", "Together these used 13 vCPU-hours."]}}